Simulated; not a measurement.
{"material": "amorphous SiO₂/largely crystalline HfO₂ with an oxide layer of 75% Li and 25% V", "family": "dipole layers between amorphous silica and largely crystalline hafnia", "design": {"dopant": "V", "codopant": "Li", "share": 75}, "added_cations_1e14_per_cm2": {"Li": 5.44, "V": 1.81}, "method": "Learned potentials made this structure. NEP89 quenched the two films, and PET-MAD relaxed them, and then, with every mass set to 25 u, melted the middle of the stack at 5000 K, held it at 3200 K for 4.5 ps, cooled it to 1400 K in 9 ps and then to 100 K, and relaxed it. r²SCAN at 500 eV (PAW, Γ point, dipole correction) then relaxed it for up to 12 steps, towards 0.12 eV/Å. Atoms tagged 0 stayed where the potentials put them, and those tagged 2 moved as one body. The undoped stacks' and crystalline oxides' values were calculated beforehand in the DFT code, with the same PAW files. A threshold shift is the vacuum step of a blank, which is the same stack with a layer of HfO₂, less this stack's.", "check_against_measurements": "This method missed its check: for six elements, differences between mean shifts were 0.32 V off, where 0.25 was allowed and predicting no change gives 0.44. That supports a large change's direction, and not its size. The other quantities are unchecked. No measured shift was compared for Li. No measured shift was compared for V.", "limits": "There is no silicon channel, gate metal or fixed charge, and the layer was put at the interface by hand. The potentials have no explicit long-range electrostatics. PET-MAD's energies favour large dipoles more than r²SCAN's do, so it probably exaggerates differences between layers. The slab's free faces can set its gap. The melt's height is fixed by an assumed volume for each oxide, which the added thickness mostly repeats.", "note": "This is one small glass. Its step scatters from glass to glass by 0.6 to 1.2 V, depending on the layer, so only the mean of many is a prediction. A state's shares are as the DFT code divides it among the atoms, and another division would give other shares.", "zero_of_the_shifts": "The blank only adds HfO₂ to HfO₂, which should shift nothing, yet its vacuum step lies 0.26 ± 0.05 V from that of the stack with no layer, for an unknown cause. So the zero of these shifts is unsure by about that much, and those from the blank were mostly more negative than the measured ones.", "threshold_shift_of_all_cells_V": {"mean": -0.813, "standard_error": 0.087, "cells": 126, "mean_from_the_stack_with_no_layer": -0.547}, "r2SCAN": {"vacuum_step_hafnia_less_silica_eV": -0.25, "slab_gap_eV": 2.727, "highest_filled_state_shares": {"O": 0.95, "Si": 0.0, "Hf": 0.04, "Li": 0.0, "V": 0.0}, "lowest_empty_state_shares": {"O": 0.27, "Si": 0.02, "Hf": 0.02, "Li": 0.0, "V": 0.69}, "threshold_shift_V": -1.368, "largest_force_left_eV_per_angstrom": 0.111, "dopants": {"Li": {"effective_coordination_number": 2.89, "oxygen_bond_angstrom": 1.97, "share_of_its_oxygens_on_Si": 0.56, "share_of_its_oxygens_on_Hf": 0.67}, "V": {"effective_coordination_number": 3.75, "oxygen_bond_angstrom": 1.696, "share_of_its_oxygens_on_Si": 0.25, "share_of_its_oxygens_on_Hf": 0.62}}, "Si_O_Si_bridges": 38, "oxygens_on_one_Si": 20, "O_O_bonds": 0}, "structure_from_the_learned_potentials": {"cell_angstrom": [10.5, 10.5, 28.0], "elements": "O O O O O O Si Si O Si Si O Si Si O O O Si O O O O O Si O Si O O O O O O Si O O Si Si Si O Si O O O O Si O O O Si O O Si Si Si O Si O O O Si O Si O O O Si O O O Si O O O Hf O Hf O O Hf O O O O O Hf Hf O O O O O O Hf O Hf O O O O Hf O O O O O O Hf Hf Hf Hf O O Hf O O O Hf Hf O O O Hf O O O Hf Hf Hf O Hf O O O Hf Hf O O Hf O O O O O Hf Li Li V O O Li O V Li Li O O O O O Li", "tags": "0100101101011100000011111000011001011101100101010000111000100011111111112112211222121222121121121111222111121211222221222121222221211211121121111111111111111111", "positions_angstrom": [[6.141, 8.973, 7.308], [3.337, 5.334, 10.054], [9.391, 1.949, 9.068], [10.166, 5.298, 6.262], [0.737, 7.766, 9.925], [6.963, 2.756, 8.421], [8.329, 3.194, 9.161], [2.722, 8.475, 17.158], [1.742, 6.793, 5.49], [4.338, 8.558, 10.428], [8.683, 5.002, 6.868], [9.084, 10.328, 13.778], [7.112, 4.538, 11.532], [1.928, 10.061, 13.594], [5.403, 3.307, 6.463], [3.148, 7.397, 7.667], [1.824, 9.548, 7.992], [3.17, 6.574, 6.262], [3.683, 3.306, 8.441], [4.172, 9.455, 9.058], [7.604, 8.685, 12.224], [2.667, 2.828, 10.784], [7.153, 3.876, 13.034], [2.64, 3.9, 9.578], [5.271, 7.192, 10.329], [0.199, 6.823, 6.013], [8.494, 9.266, 6.584], [4.538, 7.1, 5.534], [6.724, 8.22, 5.013], [0.931, 10.148, 14.86], [3.452, 9.837, 14.092], [7.877, 6.436, 6.647], [0.592, 8.653, 8.578], [5.736, 1.423, 10.389], [10.077, 9.801, 9.062], [9.021, 0.389, 9.564], [1.444, 7.786, 11.432], [8.161, 10.146, 12.477], [7.638, 0.006, 8.823], [7.98, 4.821, 14.124], [4.945, 9.523, 11.562], [3.407, 5.007, 6.514], [8.854, 4.558, 8.442], [0.784, 6.391, 11.923], [5.357, 8.448, 5.952], [4.557, 6.336, 13.669], [4.016, 9.436, 6.294], [1.773, 0.999, 12.868], [8.147, 7.855, 5.802], [7.968, 3.675, 6.183], [6.979, 1.038, 6.475], [7.304, 10.127, 7.296], [9.876, 9.754, 15.078], [4.907, 5.641, 9.894], [8.902, 0.313, 11.164], [4.506, 4.257, 7.43], [0.11, 7.644, 7.415], [5.345, 5.358, 8.343], [10.412, 3.108, 15.91], [3.329, 9.028, 7.742], [9.567, 7.525, 5.034], [6.842, 2.643, 6.811], [8.167, 3.61, 10.703], [2.406, 7.495, 15.877], [2.979, 7.928, 10.997], [9.096, 3.813, 16.516], [1.12, 4.2, 9.256], [6.13, 8.586, 14.506], [5.665, 4.539, 10.817], [0.52, 5.273, 13.094], [7.474, 6.062, 11.786], [1.262, 8.937, 12.548], [10.351, 3.585, 22.985], [6.326, 7.273, 13.009], [5.666, 8.12, 18.833], [10.349, 10.276, 21.46], [5.1, 9.157, 21.172], [6.765, 5.332, 19.218], [3.572, 5.726, 15.239], [5.099, 6.435, 20.973], [5.1, 3.906, 21.163], [6.847, 3.586, 22.982], [5.197, 1.709, 18.03], [8.599, 9.161, 21.167], [5.27, 10.001, 18.552], [6.849, 5.024, 21.453], [10.352, 6.392, 22.925], [10.347, 1.142, 22.936], [4.914, 6.37, 16.64], [1.598, 9.156, 21.168], [10.381, 5.108, 19.387], [3.456, 5.086, 19.344], [1.598, 7.683, 22.556], [3.196, 1.529, 16.213], [4.993, 6.35, 18.663], [8.6, 3.91, 21.171], [8.571, 3.568, 17.999], [0.459, 7.205, 17.852], [1.852, 5.072, 16.938], [5.112, 10.007, 15.262], [5.107, 1.184, 20.976], [8.599, 6.438, 20.97], [3.346, 8.832, 22.987], [1.364, 5.818, 14.367], [3.373, 10.41, 19.355], [1.617, 9.594, 17.409], [1.824, 3.152, 16.359], [1.599, 2.436, 22.561], [8.638, 5.833, 18.65], [5.099, 7.685, 22.559], [1.465, 2.292, 18.101], [9.327, 5.468, 16.605], [10.351, 5.022, 21.453], [3.35, 6.389, 22.929], [1.604, 6.433, 20.971], [10.348, 8.833, 22.984], [3.349, 10.27, 21.459], [0.364, 6.725, 15.953], [6.848, 6.392, 22.928], [6.85, 8.834, 22.985], [8.6, 1.19, 20.976], [1.493, 0.488, 18.795], [1.601, 3.903, 21.167], [9.804, 8.131, 15.134], [3.35, 3.583, 22.984], [3.35, 5.022, 21.454], [8.598, 7.688, 22.555], [5.101, 2.438, 22.558], [3.352, 1.141, 22.928], [8.393, 9.63, 18.05], [1.595, 1.183, 20.978], [6.564, 9.908, 16.922], [8.289, 7.676, 18.034], [6.85, 10.276, 21.46], [2.625, 2.718, 12.764], [2.825, 3.748, 14.514], [3.047, 7.492, 18.438], [8.6, 2.438, 22.562], [7.06, 10.439, 19.372], [4.103, 9.313, 16.853], [6.854, 1.143, 22.936], [0.891, 3.847, 12.473], [4.35, 3.913, 16.489], [1.658, 5.969, 18.834], [0.53, 3.093, 10.671], [6.519, 7.299, 15.962], [5.421, 0.775, 11.796], [7.214, 6.18, 14.488], [5.686, 1.503, 15.274], [6.934, 2.222, 14.071], [9.486, 5.197, 13.648], [4.697, 2.268, 16.5], [5.015, 2.605, 19.643], [0.219, 5.733, 9.461], [6.905, 0.688, 12.803], [4.494, 1.878, 12.695], [7.959, 3.706, 15.329], [9.299, 10.368, 16.445], [10.125, 10.365, 19.255], [8.76, 2.458, 19.504]]}, "structure_after_r2SCAN": {"cell_angstrom": [10.5, 10.5, 28.0], "elements": "O O O O O O Si Si O Si Si O Si Si O O O Si O O O O O Si O Si O O O O O O Si O O Si Si Si O Si O O O O Si O O O Si O O Si Si Si O Si O O O Si O Si O O O Si O O O Si O O O Hf O Hf O O Hf O O O O O Hf Hf O O O O O O Hf O Hf O O O O Hf O O O O O O Hf Hf Hf Hf O O Hf O O O Hf Hf O O O Hf O O O Hf Hf Hf O Hf O O O Hf Hf O O Hf O O O O O Hf Li Li V O O Li O V Li Li O O O O O Li", "tags": "0100101101011100000011111000011001011101100101010000111000100011111111112112211222121222121121121111222111121211222221222121222221211211121121111111111111111111", "positions_angstrom": [[6.141, 8.973, 7.308], [3.417, 5.302, 10.117], [9.391, 1.949, 9.068], [10.166, 5.298, 6.262], [0.835, 7.814, 9.946], [6.963, 2.756, 8.421], [8.337, 3.196, 9.162], [2.914, 8.44, 17.189], [1.742, 6.793, 5.49], [4.439, 8.566, 10.414], [8.683, 5.002, 6.868], [9.302, 10.286, 13.768], [7.201, 4.531, 11.572], [2.132, 10.045, 13.646], [5.403, 3.307, 6.463], [3.148, 7.397, 7.667], [1.824, 9.548, 7.992], [3.17, 6.574, 6.262], [3.683, 3.306, 8.441], [4.172, 9.455, 9.058], [7.753, 8.642, 12.27], [2.824, 2.768, 10.832], [7.283, 3.856, 13.073], [2.713, 3.866, 9.652], [5.36, 7.208, 10.248], [0.199, 6.823, 6.013], [8.494, 9.266, 6.584], [4.538, 7.1, 5.534], [6.724, 8.22, 5.013], [1.127, 10.074, 14.906], [3.668, 9.808, 14.101], [7.877, 6.436, 6.647], [0.592, 8.653, 8.578], [6.045, 1.486, 10.548], [10.077, 9.801, 9.062], [9.023, 0.392, 9.566], [1.57, 7.818, 11.443], [8.305, 10.102, 12.521], [7.638, 0.006, 8.823], [8.171, 4.769, 14.149], [5.073, 9.568, 11.503], [3.407, 5.007, 6.514], [8.854, 4.558, 8.442], [0.894, 6.403, 11.901], [5.357, 8.448, 5.952], [4.744, 6.331, 13.698], [4.016, 9.436, 6.294], [1.957, 1.007, 12.962], [8.147, 7.855, 5.802], [7.968, 3.675, 6.183], [6.979, 1.038, 6.475], [7.304, 10.127, 7.296], [10.064, 9.69, 15.086], [4.977, 5.644, 9.909], [8.942, 0.314, 11.174], [4.506, 4.257, 7.43], [0.11, 7.644, 7.415], [5.345, 5.358, 8.343], [10.66, 3.037, 15.989], [3.329, 9.028, 7.742], [9.567, 7.525, 5.034], [6.842, 2.643, 6.811], [8.221, 3.604, 10.711], [2.611, 7.464, 15.902], [3.106, 7.904, 11.013], [9.328, 3.754, 16.542], [1.175, 4.164, 9.404], [6.346, 8.562, 14.594], [5.759, 4.568, 10.844], [0.688, 5.288, 13.106], [7.602, 6.043, 11.826], [1.436, 8.961, 12.568], [10.506, 3.51, 23.015], [6.531, 7.222, 13.142], [5.858, 8.019, 18.85], [10.504, 10.2, 21.489], [5.255, 9.082, 21.202], [6.926, 5.248, 19.242], [3.756, 5.72, 15.274], [5.254, 6.36, 21.003], [5.255, 3.831, 21.193], [7.002, 3.511, 23.012], [5.309, 1.601, 18.079], [8.754, 9.086, 21.196], [5.441, 9.899, 18.614], [7.004, 4.949, 21.483], [10.507, 6.316, 22.954], [10.502, 1.067, 22.966], [5.121, 6.301, 16.662], [1.753, 9.081, 21.198], [10.545, 5.081, 19.406], [3.603, 5.02, 19.372], [1.754, 7.608, 22.586], [3.431, 1.483, 16.12], [5.16, 6.258, 18.685], [8.755, 3.836, 21.2], [8.741, 3.509, 18.005], [0.667, 7.212, 17.872], [2.013, 5.065, 16.954], [5.334, 9.999, 15.321], [5.262, 1.11, 21.005], [8.754, 6.363, 21.0], [3.501, 8.756, 23.017], [1.541, 5.842, 14.356], [3.535, 10.317, 19.396], [1.817, 9.57, 17.436], [2.082, 3.127, 16.418], [1.754, 2.362, 22.591], [8.791, 5.761, 18.681], [5.254, 7.61, 22.589], [1.811, 2.232, 18.142], [9.549, 5.402, 16.628], [10.506, 4.947, 21.483], [3.505, 6.314, 22.958], [1.759, 6.358, 21.0], [10.503, 8.758, 23.013], [3.504, 10.195, 21.488], [0.556, 6.692, 15.997], [7.004, 6.317, 22.957], [7.005, 8.759, 23.015], [8.755, 1.115, 21.005], [1.672, 0.428, 18.84], [1.756, 3.828, 21.196], [9.977, 8.07, 15.133], [3.506, 3.508, 23.014], [3.505, 4.946, 21.484], [8.754, 7.613, 22.585], [5.256, 2.363, 22.587], [3.507, 1.066, 22.958], [8.579, 9.558, 18.071], [1.75, 1.108, 21.008], [6.742, 9.84, 16.968], [8.46, 7.596, 18.007], [7.005, 10.201, 21.49], [2.806, 2.719, 12.82], [3.045, 3.768, 14.544], [3.241, 7.443, 18.46], [8.755, 2.362, 22.592], [7.237, 10.35, 19.4], [4.295, 9.275, 16.88], [7.009, 1.068, 22.966], [1.096, 3.867, 12.499], [4.438, 3.852, 16.634], [1.826, 5.944, 18.868], [0.641, 3.012, 10.79], [6.788, 7.321, 16.117], [5.592, 0.776, 11.875], [7.418, 6.117, 14.58], [5.956, 1.501, 15.365], [7.253, 2.164, 14.181], [9.648, 5.163, 13.619], [4.895, 2.224, 16.552], [5.013, 2.521, 19.675], [0.43, 5.758, 9.863], [7.032, 0.596, 12.934], [4.672, 1.888, 12.771], [8.222, 3.622, 15.32], [9.462, 10.298, 16.448], [10.288, 10.298, 19.268], [8.794, 2.368, 19.523]]}, "run_times": ["melt and quench of 2 cells with the learned potential PET-MAD, 64 runs (160 atoms): 2,052 to 5,844 s each on 4 vCPUs (AMD EPYC, Intel Xeon).", "r²SCAN relaxation, 127 runs (160 atoms): 99 to 671 s each on 16 vCPUs (AMD EPYC, Intel Xeon).", "HSE06 single point, 4 runs (160 atoms): 463 to 882 s each on 16 vCPUs (AMD EPYC, Intel Xeon)."]}